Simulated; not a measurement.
{"formula": "Mo2B", "space_group": "I4/mcm", "property": "electron–phonon coupling and superconductivity", "method": {"name": "An attempt at harmonic phonons and their coupling to the electrons by linear response in r²SCAN, without spin–orbit coupling", "program": "dft", "known_error": "In our tests, several metals that have been made had an imaginary phonon in PBEsol, and of the 48 that didn't, three had one in r²SCAN."}, "caution": "The crystal's structure or ground state is in some doubt; see the notes after the results.", "structure": {"cell": {"a": 5.539, "c": 4.749}, "sites": [["Mo", "8h", 0.1695, 0.6695, 0], ["B", "4a", 0, 0, 0.25]], "relaxed_in": "r²SCAN", "starting_structure": "a measured one from the Crystallography Open Database"}, "values": {"electron_phonon_coupling_lambda": null, "superconducting_temperature_K": null}, "measured": ["The measured superconducting critical temperature is 5.07 K (quoted by Buzea and Yamashita, arXiv:cond-mat/0108265, 2001)."], "ground_state": {"method": "r²SCAN", "program": "dft", "energy_above_hull_meV_per_atom": 24, "magnetic_order": "none"}, "notes_on_the_results": {"notes": ["No value is given. In r²SCAN it has an imaginary harmonic phonon, of 16.3i meV at Γ. The crystal may distort, or be held by its atoms' own motion, or the functional may be wrong. In that phonon, B has 90% of the atoms' mean square displacement. That displacement is 90% along c. Of the mean square motion between B and its nearest neighbours (B and Mo), 53% is along the bonds and the rest across them. The run stops at the first phonon past about 2.5i meV, so any that it hadn't reached may be more strongly imaginary.", "The remaining notes are on the crystal's structure and ground state.", "Learned potentials relaxed some other structures of this formula and put them higher, and DFT didn't calculate them, so one may still be lower."]}, "run_times": {"this_property": ["r²SCAN single point, 2 runs (6 atoms): 5 s (5×5×5 k-mesh) and 11 s (11×11×11 k-mesh) on 4 vCPUs (AMD EPYC).", "r²SCAN relaxation (6 atoms, 8×8×8 k-mesh, 5 steps): 12 s on 4 vCPUs (AMD EPYC).", "r²SCAN relaxation (6 atoms, 11×11×11 k-mesh, 4 steps): 6 s on 16 vCPUs (AMD EPYC).", "r²SCAN DFPT electron–phonon coupling with its ground state, Boltzmann resistivity and Eliashberg equations, stopped early after an imaginary phonon (6 atoms, 6×6×6 k-mesh, 3×3×3 q-mesh): 43 s on 16 vCPUs (AMD EPYC).", "Together these used 15 vCPU-minutes."]}}